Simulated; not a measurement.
{"formula": "BaZrSi3O9", "space_group": "P-6c2", "property": "infrared spectrum", "method": {"name": "r²SCAN, from the harmonic vibrations at Γ and the Born charges", "program": "dft", "known_error": "In our tests of r²SCAN on 200 measured infrared and Raman lines of 41 crystals, half of the frequencies were within 1.6% and nine in ten within 7%, soft ones worst, but no intensity was compared with a measurement."}, "notes": ["By symmetry, the optical modes are 7A1′ + 12E″, seen in Raman spectra alone; 6A2″, seen in infrared spectra alone; 15E′, seen in both Raman and infrared spectra; and 5A1″ + 9A2′, seen in neither.", "Only a few kinds of bond are examined in naming a mode's motion, so it may also stretch others.", "The lines are at their harmonic, transverse frequencies. Stability away from Γ wasn't calculated. Intensities are areas, averaged over directions and for a mole of the formula as it's written. A relative one has the largest as 100, and is null where symmetry forbids the line. Brackets give the direction of the field that is absorbed. Only the main shares of the kinetic energy are given.", "The remaining notes are on the crystal's structure and ground state.", "The gap in r²SCAN is typically 20 to 30% too narrow, by our tests."], "structure": {"cell": {"a": 6.785, "c": 10.059}, "sites": [["Ba", "2a", 0, 0, 0], ["Zr", "2c", "1/3", "2/3", 0], ["Si", "6k", 0.4436, 0.054, 0.25], ["O", "6k", 0.4213, 0.2842, 0.25], ["O", "12l", 0.0857, 0.4061, 0.117]], "relaxed_in": "r²SCAN", "starting_structure": "a calculated one from the Materials Project"}, "values": {"infrared_active_lines": 21, "strongest_line_cm-1": 932, "its_intensity_km_per_mol": 3533, "total_intensity_km_per_mol": 12458, "highest_polar_longitudinal_frequency_cm-1": 1100, "lines": [{"frequency_cm-1": 63, "symmetry": "A2′", "relative_intensity": null, "raman_active": false, "kinetic_energy": "Ba 88%"}, {"frequency_cm-1": 64, "symmetry": "A2″ (∥ c)", "relative_intensity": 1, "raman_active": false, "kinetic_energy": "Ba 69%"}, {"frequency_cm-1": 74, "symmetry": "E″", "relative_intensity": null, "raman_active": true, "kinetic_energy": "Ba 88%"}, {"frequency_cm-1": 110, "symmetry": "E′ (⊥ c)", "relative_intensity": 7, "raman_active": true, "kinetic_energy": "Ba 69%, O 17%"}, {"frequency_cm-1": 129, "symmetry": "E″", "relative_intensity": null, "raman_active": true, "kinetic_energy": "O 77%", "motion": "turns Si₃O₉ groups"}, {"frequency_cm-1": 136, "symmetry": "E″", "relative_intensity": null, "raman_active": true, "kinetic_energy": "O 83%", "motion": "bends Si₃O₉ groups"}, {"frequency_cm-1": 153, "symmetry": "A2″ (∥ c)", "relative_intensity": 0, "raman_active": false, "kinetic_energy": "O 94%", "motion": "bends Si₃O₉ groups"}, {"frequency_cm-1": 155, "symmetry": "E′ (⊥ c)", "relative_intensity": 0, "raman_active": true, "kinetic_energy": "O 61%, Si 38%", "motion": "shifts Si₃O₉ groups"}, {"frequency_cm-1": 173, "symmetry": "A2′", "relative_intensity": null, "raman_active": false, "kinetic_energy": "O 46%, Si 22%, Zr 21%", "motion": "turns Si₃O₉ groups"}, {"frequency_cm-1": 174, "symmetry": "A1″", "relative_intensity": null, "raman_active": false, "kinetic_energy": "O 85%", "motion": "bends Si₃O₉ groups"}, {"frequency_cm-1": 178, "symmetry": "E″", "relative_intensity": null, "raman_active": true, "kinetic_energy": "Zr 44%, O 33%, Si 21%"}, {"frequency_cm-1": 195, "symmetry": "E″", "relative_intensity": null, "raman_active": true, "kinetic_energy": "O 92%", "motion": "bends Si₃O₉ groups"}, {"frequency_cm-1": 215, "symmetry": "E″", "relative_intensity": null, "raman_active": true, "kinetic_energy": "O 85%"}, {"frequency_cm-1": 234, "symmetry": "E′ (⊥ c)", "relative_intensity": 7, "raman_active": true, "kinetic_energy": "Zr 49%, O 35%, Si 16%"}, {"frequency_cm-1": 245, "symmetry": "A1″", "relative_intensity": null, "raman_active": false, "kinetic_energy": "O 80%, Si 20%", "motion": "shifts Si₃O₉ groups"}, {"frequency_cm-1": 255, "symmetry": "A1′", "relative_intensity": null, "raman_active": true, "kinetic_energy": "O 57%, Si 43%", "motion": "turns Si₃O₉ groups"}, {"frequency_cm-1": 259, "symmetry": "A2″ (∥ c)", "relative_intensity": 21, "raman_active": false, "kinetic_energy": "Zr 55%, O 42%"}, {"frequency_cm-1": 276, "symmetry": "A2′", "relative_intensity": null, "raman_active": false, "kinetic_energy": "Zr 66%, O 20%"}, {"frequency_cm-1": 287, "symmetry": "E′ (⊥ c)", "relative_intensity": 0, "raman_active": true, "kinetic_energy": "O 81%, Si 18%", "motion": "bends Si₃O₉ groups"}, {"frequency_cm-1": 311, "symmetry": "A2′", "relative_intensity": null, "raman_active": false, "kinetic_energy": "O 83%, Si 16%", "motion": "bends Si₃O₉ groups"}, {"frequency_cm-1": 314, "symmetry": "E′ (⊥ c)", "relative_intensity": 7, "raman_active": true, "kinetic_energy": "O 71%, Si 16%", "motion": "bends Si₃O₉ groups"}, {"frequency_cm-1": 335, "symmetry": "A1′", "relative_intensity": null, "raman_active": true, "kinetic_energy": "O 78%, Si 22%", "motion": "bends Si₃O₉ groups"}, {"frequency_cm-1": 347, "symmetry": "A2″ (∥ c)", "relative_intensity": 5, "raman_active": false, "kinetic_energy": "O 97%", "motion": "bends Si₃O₉ groups"}, {"frequency_cm-1": 359, "symmetry": "E″", "relative_intensity": null, "raman_active": true, "kinetic_energy": "O 84%", "motion": "bends Si₃O₉ groups"}, {"frequency_cm-1": 369, "symmetry": "E′ (⊥ c)", "relative_intensity": 25, "raman_active": true, "kinetic_energy": "O 89%", "motion": "bends Si₃O₉ groups"}, {"frequency_cm-1": 376, "symmetry": "E″", "relative_intensity": null, "raman_active": true, "kinetic_energy": "O 95%", "motion": "bends Si₃O₉ groups"}, {"frequency_cm-1": 384, "symmetry": "E′ (⊥ c)", "relative_intensity": 0, "raman_active": true, "kinetic_energy": "O 93%", "motion": "bends Si₃O₉ groups"}, {"frequency_cm-1": 420, "symmetry": "A1″", "relative_intensity": null, "raman_active": false, "kinetic_energy": "O 99%", "motion": "bends Si₃O₉ groups"}, {"frequency_cm-1": 441, "symmetry": "E′ (⊥ c)", "relative_intensity": 27, "raman_active": true, "kinetic_energy": "O 67%, Si 33%", "motion": "bends Si₃O₉ groups"}, {"frequency_cm-1": 456, "symmetry": "E′ (⊥ c)", "relative_intensity": 0, "raman_active": true, "kinetic_energy": "O 62%, Si 28%", "motion": "bends Si₃O₉ groups"}, {"frequency_cm-1": 480, "symmetry": "A2′", "relative_intensity": null, "raman_active": false, "kinetic_energy": "O 68%, Si 32%", "motion": "bends Si₃O₉ groups"}, {"frequency_cm-1": 501, "symmetry": "E″", "relative_intensity": null, "raman_active": true, "kinetic_energy": "O 65%, Si 33%", "motion": "bends Si₃O₉ groups"}, {"frequency_cm-1": 511, "symmetry": "E″", "relative_intensity": null, "raman_active": true, "kinetic_energy": "O 62%, Si 29%", "motion": "bends Si₃O₉ groups"}, {"frequency_cm-1": 522, "symmetry": "A1′", "relative_intensity": null, "raman_active": true, "kinetic_energy": "O 80%, Si 20%", "motion": "bends Si₃O₉ groups"}, {"frequency_cm-1": 544, "symmetry": "A2″ (∥ c)", "relative_intensity": 0, "raman_active": false, "kinetic_energy": "O 68%, Si 25%", "motion": "bends Si₃O₉ groups"}, {"frequency_cm-1": 568, "symmetry": "A2′", "relative_intensity": null, "raman_active": false, "kinetic_energy": "O 90%", "motion": "bends Si₃O₉ groups"}, {"frequency_cm-1": 571, "symmetry": "A1′", "relative_intensity": null, "raman_active": true, "kinetic_energy": "O 91%", "motion": "bends Si₃O₉ groups"}, {"frequency_cm-1": 584, "symmetry": "A1″", "relative_intensity": null, "raman_active": false, "kinetic_energy": "O 74%, Si 26%", "motion": "bends Si₃O₉ groups"}, {"frequency_cm-1": 634, "symmetry": "A1′", "relative_intensity": null, "raman_active": true, "kinetic_energy": "Si 56%, O 44%", "motion": "stretches Si–O symmetrically"}, {"frequency_cm-1": 637, "symmetry": "A2′", "relative_intensity": null, "raman_active": false, "kinetic_energy": "Si 52%, O 43%", "motion": "stretches Si–O symmetrically"}, {"frequency_cm-1": 750, "symmetry": "E′ (⊥ c)", "relative_intensity": 18, "raman_active": true, "kinetic_energy": "Si 58%, O 42%", "motion": "stretches Si–O"}, {"frequency_cm-1": 751, "symmetry": "E′ (⊥ c)", "relative_intensity": 26, "raman_active": true, "kinetic_energy": "Si 57%, O 43%", "motion": "stretches Si–O"}, {"frequency_cm-1": 923, "symmetry": "E′ (⊥ c)", "relative_intensity": 57, "raman_active": true, "kinetic_energy": "O 69%, Si 31%", "motion": "stretches Si–O symmetrically"}, {"frequency_cm-1": 932, "symmetry": "A2″ (∥ c)", "relative_intensity": 100, "raman_active": false, "kinetic_energy": "O 55%, Si 45%", "motion": "stretches Si–O antisymmetrically"}, {"frequency_cm-1": 934, "symmetry": "E′ (⊥ c)", "relative_intensity": 0, "raman_active": true, "kinetic_energy": "O 70%, Si 30%", "motion": "stretches Si–O symmetrically"}, {"frequency_cm-1": 949, "symmetry": "E″", "relative_intensity": null, "raman_active": true, "kinetic_energy": "O 58%, Si 42%", "motion": "stretches Si–O antisymmetrically"}, {"frequency_cm-1": 957, "symmetry": "E″", "relative_intensity": null, "raman_active": true, "kinetic_energy": "O 61%, Si 39%", "motion": "stretches Si–O antisymmetrically"}, {"frequency_cm-1": 976, "symmetry": "A2′", "relative_intensity": null, "raman_active": false, "kinetic_energy": "O 76%, Si 24%", "motion": "stretches Si–O antisymmetrically"}, {"frequency_cm-1": 978, "symmetry": "A1′", "relative_intensity": null, "raman_active": true, "kinetic_energy": "O 78%, Si 22%", "motion": "stretches Si–O antisymmetrically"}, {"frequency_cm-1": 1006, "symmetry": "A2′", "relative_intensity": null, "raman_active": false, "kinetic_energy": "O 70%, Si 29%", "motion": "stretches Si–O"}, {"frequency_cm-1": 1028, "symmetry": "E′ (⊥ c)", "relative_intensity": 11, "raman_active": true, "kinetic_energy": "O 85%, Si 15%", "motion": "stretches Si–O"}, {"frequency_cm-1": 1031, "symmetry": "E′ (⊥ c)", "relative_intensity": 39, "raman_active": true, "kinetic_energy": "O 84%, Si 15%", "motion": "stretches Si–O"}, {"frequency_cm-1": 1042, "symmetry": "A1′", "relative_intensity": null, "raman_active": true, "kinetic_energy": "O 73%, Si 27%", "motion": "stretches Si–O symmetrically"}, {"frequency_cm-1": 1120, "symmetry": "A1″", "relative_intensity": null, "raman_active": false, "kinetic_energy": "O 62%, Si 38%", "motion": "stretches Si–O antisymmetrically"}]}, "ground_state": {"method": "r²SCAN", "program": "dft", "energy_above_hull_meV_per_atom": 0, "magnetic_order": "none"}, "notes_on_the_results": {"notes": ["The Born charges, as means over directions and each element's atoms, are 2.71 for Ba, 5.01 for Zr, 3.41 for Si and −1.99 for O. A line's dipole needn't follow from the mean Born charges, since their principal values run from −3.30 to −1.18 for O."]}, "run_times": {"this_property": ["r²SCAN DFPT Γ-point phonons, permittivity and Born charges with their ground state (28 atoms, 48 k-points, further k-points of its own for the field's response): 77 s on 16 vCPUs (AMD EPYC)."]}}